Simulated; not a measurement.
{"formula": "Rb2PdF6", "space_group": "Fm-3m", "property": "point defect", "of": {"defect": "Rb vacancy"}, "method": {"name": "r²SCAN supercell at one k-point, searched from several starting structures in PBEsol, corrected for its size, and set against HSE06's band edges", "program": "VASP 6.6.1, with our DFT code for the band edges and the permittivity, and pydefect 0.10.1 for the correction"}, "notes": ["Charges from +1 to −1 were calculated, in a supercell of 54 atoms whose images lie 10.5 Å apart. There, at one mean-value k-point, away from Γ, VASP relaxed six defect structures with PBEsol, and then, with r²SCAN, the best at each charge that the defect held. A relaxation stops, often at its first step in the second functional, once it is predicted to gain under 4 meV more in the first or 8 meV in the second, and that gain is counted. One that runs out of steps may have up to 50 meV left. The size correction (after Kumagai and Oba) uses a static permittivity of 4.9.", "The remaining notes are on the crystal's structure and ground state.", "In our tests on compounds of Rh, Ir, Pd, Pt or Au with oxygen or a halogen, the gap in r²SCAN was typically 30 to 50% narrower than HSE06's, which may itself be too wide."], "caution": "Some of these results are doubtful; see the notes after them.", "values": {"stable_charges": null, "transition_levels": null, "formation_energy_with_fermi_level_at_valence_band_top_eV": null, "formation_energy_with_fermi_level_in_mid_gap_eV": null}, "structure": {"cell": {"a": 8.538}, "sites": [["Rb", "8c", 0.25, 0.25, 0.25], ["Pd", "4a", 0, 0, 0], ["F", "24e", 0.2246, 0, 0]], "relaxed_in": "r²SCAN", "starting_structure": "a calculated one from the Materials Project"}, "ground_state": {"method": "r²SCAN", "program": "our DFT code", "energy_above_hull_meV_per_atom": 0, "magnetic_order": "none"}, "notes_on_the_results": {"notes": ["The band edges are HSE06's, by our DFT code, 4.6 eV apart. Aligned by the mean electrostatic potential, HSE06's valence-band top lies 1.32 eV below r²SCAN's, and its conduction-band bottom 0.54 eV above r²SCAN's, whose gap is 2.75 eV with the supercell's settings. Unless it is said below, a deep level stays put while those edges move, so its depth changes by that edge's shift.", "The defect's levels aren't settled, since at a charge of +1 a run didn't finish or didn't settle.", "The study goes on without counting those runs of the defect, so none of the numbers below is settled. That leaves no calculated state at a charge of +1, though one there may be stable. It may lie far lower, so any formation energy below may be far too high, and any charge beyond those that were calculated is a guess. As the Fermi level rises through the gap, the defect's charge goes from 0 to −1. (0/−1) lies 1.83 eV above the valence-band top and 2.78 eV below the conduction-band bottom: its hole traps itself on a single Pd (one with 6 F neighbours). That comes from the closed shell's own orbital, counted from the band edge, which avoids the self-interaction that spreads such a carrier. This level moves with that edge, so HSE06's shift is no part of its depth.", "At a charge of −1, its 12 nearest F (at first 3.03 Å away) move about 0.15 Å outwards. At a charge of 0 the defect has the trapped hole. 58% of its orbital is on one Pd, with 41% in all on four F nearby. The Pd's 6 bonds to F, of 1.92 Å, shorten by between 0.02 and 0.06 Å. Farther out, three Rb at 3.64 Å move most, by 0.20 Å outwards.", "Formation energy, not settled: 0.56 eV with the Fermi level in mid-gap (1.04 eV at the valence-band top and −1.74 eV at the conduction-band bottom), under the conditions of growth that favour the defect most, with a chemical potential, counted from the element at 0 K, of −5.81 eV for Rb, in equilibrium with F₂ gas at 1000 K and 1 bar and solid RbPdF₅ (structure by analogy). Under the conditions that favour it least, it costs 2.28 eV more. Where the energy is below zero, the defect would form until it had moved the Fermi level.", "At a charge of 0 the defect can capture an electron from the conduction-band bottom, which frees 2.78 eV. Its luminescence isn't settled, since its levels aren't, so these numbers are only for information. The atoms then move, by 4.2 amu^½ Å in mass-weighted distance, and give 0.96 eV to phonons, so the emission peaks at 1.82 eV. Of that relaxation, 0.47 eV is the correction for the cell's size, mostly for the ions' polarisation beyond it. The motion and its forces are only those within the cell. By the forces that set off that motion, the phonons' mean energy is 52 meV, and so the Huang–Rhys factor is 18. That makes the band 0.53 eV wide at half its height in the cold, and 0.60 eV at 300 K. The two states' parabolas cross 0.87 eV up, which is the classical barrier to capture without light. Any error in HSE06's gap passes into these energies.", "At a charge of +1 at least one starting structure didn't settle, or rearranged the whole cell, and is left out.", "Another form of this crystal is 2 meV per atom lower, so this one may be unstable to a distortion that this supercell can't hold."], "on_the_method": {"known_error": "This sort of defect wasn't checked systematically, but donors' levels deeper than 0.1 eV were 0.4 eV from measured ones on average, and anion vacancies' 0.6 eV; formation energies were 0.5 eV off for Schottky and Frenkel pairs, nearly all in halides, and a like calculation of neutral oxygen vacancies was 0.8 eV off."}}, "run_times": {"this_property": ["Our DFT code, r²SCAN single point (9 atoms, 4×4×4 k-mesh): 6 s on 4 vCPUs (AMD EPYC).", "Our DFT code, HSE06 single point (9 atoms, 4×4×4 k-mesh): 11 s on 16 vCPUs (AMD EPYC).", "Our DFT code, r²SCAN single point with band energies (9 atoms, 5×5×5 k-mesh, bands at 4 k-points): 7 s on 4 vCPUs (AMD EPYC).", "Our DFT code, r²SCAN DFPT Γ-point phonons, permittivity and Born charges with their ground state (9 atoms, 5×5×5 k-mesh, further k-points of its own for the field's response): 17 s on 16 vCPUs (AMD EPYC).", "pydefect, finite-size charge corrections, 12 runs: 2 to 3 s each on 4 vCPUs (AMD EPYC), summing to 25 s.", "Its runs, timed or not, include those on the perfect crystal, and any on an element, but not those behind its hull of competing phases."]}}